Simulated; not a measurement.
{"formula": "NiFeTeO6", "space_group": "P4_2nm", "property": "electric field gradients and quadrupole couplings", "method": {"name": "r²SCAN+U (U = 2.4 eV on Ni and 2.5 eV on Fe)", "program": "our DFT code", "known_error": "In our tests on 74 crystals, none a known magnet or with a U, 83 quadrupole couplings lay typically 10% from the measured ones, but small ones can be far off, and in four salts with nearly degenerate d orbitals Fe's Mössbauer splittings were mostly 1.6 to 3 times too large."}, "notes": ["The gradients are for atoms at rest. Vzz is the tensor's principal value of largest size. A coupling is the size of eQVzz/h, for the isotope's tabulated quadrupole moment Q (Stone, IAEA, INDC(NDS)-0833, 2021). A site's number counts its element's sites in the structure's order.", "Spin–orbit coupling is left out, which can move the gradients at and beside Te. In our tests it moved some heavy elements' by next to nothing, and Bi's in Bi₂Se₃ by over half.", "The gradient at Ni is less sure than the known error says. In our repeats of gradients over 0.3 × 10²¹ V/m² that passed our other checks, our DFT code's and VASP's sizes differed by over a quarter at 17 of 48 sites of Ni and 12 of 44 of Ir, against 4% of all others.", "The gradients are those of the magnetic state, whose order, uneven filling of the orbitals or slight distortion can give a site a gradient or an asymmetry that the structure's symmetry forbids. Where it makes a site's atoms differ, the largest is given. An NQR line leaves out the hyperfine field of that order, which would split it.", "The remaining notes are on the crystal's structure and ground state.", "In our tests on oxides, the gap in r²SCAN with a U missed measured ones by 0.5 eV on average, and was about as often too wide as too narrow.", "r²SCAN+U can choose the wrong magnetic order, or give one to a crystal that really has none."], "caution": "Some of these results are doubtful; see the notes after them.", "values": {"sites": {"Ni": {"Vzz_1e21_V_per_m2": -8.17, "asymmetry": 0.01, "isotope": "61Ni", "quadrupole_coupling_size_MHz": 32.0, "highest_NQR_line_MHz": 16.0}, "Fe": {"Vzz_1e21_V_per_m2": -3.73, "asymmetry": 0.65}, "Te": {"Vzz_1e21_V_per_m2": 6.41, "asymmetry": 0.78}, "O1": {"Vzz_1e21_V_per_m2": -10.8, "asymmetry": 0.99, "isotope": "17O", "quadrupole_coupling_size_MHz": 6.72, "highest_NQR_line_MHz": 1.78}, "O2": {"Vzz_1e21_V_per_m2": -13.7, "asymmetry": 0.27, "Vzz_axis": "at right angles to c", "isotope": "17O", "quadrupole_coupling_size_MHz": 8.46, "highest_NQR_line_MHz": 2.5}, "O3": {"Vzz_1e21_V_per_m2": -12.0, "asymmetry": 0.73, "Vzz_axis": "at right angles to c", "isotope": "17O", "quadrupole_coupling_size_MHz": 7.42, "highest_NQR_line_MHz": 2.05}}}, "structure": {"cell": {"a": 4.607, "c": 8.942}, "sites": [["Ni", "2a", 0, 0, 0], ["Fe", "2a", 0, 0, 0.3323], ["Te", "2a", 0, 0, 0.665], ["O", "4c", 0.1914, 0.1914, 0.5043], ["O", "4c", 0.1893, 0.1893, 0.8325], ["O", "4c", 0.1991, 0.1991, 0.1667]], "relaxed_in": "r²SCAN+U (U = 2.4 eV on Ni and 2.5 eV on Fe)", "starting_structure": "a calculated one from the Alexandria database"}, "ground_state": {"method": "r²SCAN+U", "program": "our DFT code", "energy_above_hull_meV_per_atom": 49, "magnetic_order": "antiferromagnetic", "kind_of_order_is_decided_in_this_method": false}, "notes_on_the_results": {"notes": ["By Löwdin's projections, O1's p orbital along the axis of Vzz holds 1.87 electrons, and the two across it 1.62 each on average; O2's p orbital along the axis of Vzz holds 1.89 electrons, and the two across it 1.58 each on average; O3's p orbital along the axis of Vzz holds 1.88 electrons, and the two across it 1.61 each on average. These counts move charge from anions to cations, so they compare only between sites with like neighbours, and to about 0.03 electron. In our tests such counts followed large changes of a gradient, but not always those of about 10%.", "Where the asymmetry is near 1, Vzz's sign and axis say little.", "The remaining notes are on the crystal's structure and ground state.", "The electrons with a U may settle in several states, and this is the lowest that a search found in this cell.", "The ground state's band edges weren't searched for again with spin–orbit coupling, so its gap with that may be too wide."]}, "run_times": {"this_property": ["Our DFT code, r²SCAN+U single point with electric field gradients (36 atoms, 100 k-points, spin-polarised): 40 s on 16 vCPUs (AMD EPYC).", "Our DFT code, r²SCAN+U single point (36 atoms, 100 k-points, spin-polarised): 61 s on 16 vCPUs (AMD EPYC).", "Together these used 27 vCPU-minutes."]}}